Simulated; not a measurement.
{"formula": "Sr2GeSe4", "space_group": "Ama2", "property": "point defect", "of": {"defect": "Se on Ge's site"}, "method": {"name": "HSE06 supercell at one k-point, with the atoms held where r²SCAN+rVV10 left them after a search in PBEsol, and corrected for its size", "program": "VASP 6.6.1, with our DFT code for the band gap and the permittivities, and pydefect 0.10.1 for the correction", "known_error": "This sort of defect wasn't checked systematically, but donors' levels deeper than 0.1 eV were 0.3 eV from measured ones on average, and anion vacancies' 0.5 eV."}, "notes": ["Charges from +2 to −2 were calculated, in a supercell of 56 atoms whose images lie 12.7 Å apart. There, at one mean-value k-point, away from Γ, VASP relaxed 20 defect structures with PBEsol, and then, with r²SCAN+rVV10, the best at each charge that the defect held. A relaxation stops, often at its first step in the second functional, once it is predicted to gain under 4 meV more in the first or 8 meV in the second, and that gain is counted. One that runs out of steps may have up to 50 meV left. The size correction (after Kumagai and Oba) uses a static permittivity of 10.8 to 11.2 by axis.", "Only the nearest neighbours are listed, so longer bonds may be left out.", "The remaining notes are on the crystal's structure and ground state.", "The gap in r²SCAN+rVV10 is typically 20 to 30% too narrow, by our tests."], "caution": "Some of these results are doubtful; see the notes after them.", "values": {"host_band_gap_eV": 2.7, "stable_charges": [2, 0, -2], "further_charges_may_be_stable": true, "transition_levels": [{"charges": "+2/0", "above_valence_band_eV": 1.02, "below_conduction_band_eV": 1.69}, {"charges": "0/-2", "above_valence_band_eV": 1.83, "below_conduction_band_eV": 0.87}]}, "structure": {"cell": {"a": 10.277, "b": 10.537, "c": 7.426}, "sites": [["Sr", "4a", 0, 0, 0], ["Sr", "4b", 0.25, 0.1921, 0.4456], ["Ge", "4b", 0.25, 0.2749, 0.9635], ["Se", "4b", 0.25, 0.0763, 0.8119], ["Se", "4b", 0.25, 0.4312, 0.7342], ["Se", "8c", 0.0605, 0.2828, 0.1435]], "relaxed_in": "r²SCAN+rVV10", "starting_structure": "a measured one from the Crystallography Open Database"}, "ground_state": {"method": "r²SCAN+rVV10", "program": "our DFT code", "energy_above_hull_meV_per_atom": 0, "magnetic_order": "none"}, "notes_on_the_results": {"notes": ["VASP then ran HSE06 on five of the defect's structures and on the perfect cell, with the atoms held. Those are the states that were stable in r²SCAN or might become so, and the hybrid hasn't tested any other charge. The valence-band top is the perfect cell's highest level, moved by r²SCAN's step from its k-point to the true top, and the gap of 2.7 eV is HSE06's by our DFT code.", "As the Fermi level rises through the gap, the defect's charge goes from +2 to 0, then −2. (+2/0) lies 1.02 eV above the valence-band top and 1.69 eV below the conduction-band bottom. It takes more than one electron at once, but there the charge +1 lies 0.00 eV higher, so near that a negative U isn't shown. (0/−2) lies 1.83 eV above the valence-band top and 0.87 eV below the conduction-band bottom. It takes more than one electron at once, but there the charge −1 lies 0.02 eV higher, so near that a negative U isn't shown.", "Counting from the valence-band top, the study from r²SCAN+rVV10's energies, in the same gap, has (+2/+1) at 0.83 eV; (+1/0) at 0.91 eV; (0/−1) at 1.82 eV; (−1/−2) at 1.87 eV.", "At a charge of +2, it has 3 Se at 2.40 Å, where Ge had 4 Se at 2.37 Å (of which 1 Se is now 2.93 Å away), and one Se atom has moved 0.8 Å away from the defect's site, and two Se have formed a bond of 2.47 Å. At a charge of 0, it has 4 Se at 2.49 to 2.57 Å, where Ge had 4 Se at 2.37 Å. At a charge of −2, it has 3 Se at 2.56 Å, where Ge had 4 Se at 2.37 Å (of which 1 Se is now 3.68 Å away), and lies 0.7 Å off the site.", "HSE06 often makes so wide a gap too narrow, by a few tenths of an eV or, in the widest, by over 2 eV, so levels may lie further from one edge or both than is given, and one just inside the true gap may be missed."]}, "run_times": {"this_property": ["Our DFT code, r²SCAN single point, 2 runs (14 atoms): 21 s (32 k-points) and 46 s (96 k-points) on 4 vCPUs (Intel Xeon Platinum 8488C).", "Our DFT code, r²SCAN single point with band energies (14 atoms, 32 k-points, bands at 54 k-points): 19 s on 16 vCPUs (AMD EPYC).", "Our DFT code, r²SCAN single point with band energies, 2 runs (14 atoms): 19 s (32 k-points, bands at 8 k-points) and 31 s (63 k-points, bands at 4 k-points) on 4 vCPUs (AMD EPYC).", "Our DFT code, HSE06 single point with band energies (14 atoms, 32 k-points, bands at 1 k-point): 2.8 min on 16 vCPUs (AMD EPYC).", "Our DFT code, r²SCAN DFPT Γ-point phonons, permittivity and Born charges with their ground state (14 atoms, 48 k-points, further k-points of its own for the field's response): 1.7 min on 16 vCPUs (AMD EPYC).", "pydefect, finite-size charge corrections, 22 runs: 1 to 2 s each on 4 vCPUs, summing to 43 s.", "Its runs, timed or not, include those on the perfect crystal, and the semilocal search for the defect's structures."]}}